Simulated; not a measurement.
{"material": "LaNi₃ on Si(111)", "family": "metallic compounds on silicon and germanium", "design": {"semiconductor": "Si", "face": "(111)", "contact": "LaNi3"}, "name": "LaNi₃ on Si(111)", "semiconductor": "Si", "semiconductor_face": "(111)", "contact": "LaNi3", "contact_structure": "relaxed from COD 1539220", "contact_space_group": "R-3m", "spin": "none, so any magnetic order is left out", "terminating_element": null, "segregated_element": null, "method": "Periodic cells of alternating semiconductor and contact, each with two interfaces and its own orientation of the contact, which takes the strain. The learned potential PET-MAD chose each cell's endings and arrangement. Our DFT code then relaxed all but the semiconductor's middle in r²SCAN (PAW, 480 eV). A barrier joins r²SCAN's Fermi level to the bulk's HSE06 band edges through the electrostatic potential in that middle, with spin–orbit coupling in the valence edge. It and the interface energy are means of the cell's two interfaces. The interface energy is against the bulk semiconductor and the strained contact, whose strain energy is the learned potential's, at the chemical potentials given, and against the pure element for any added atoms. A relaxation has settled once its forces are under 0.12 eV/Å and the next step promises under 0.03 eV, or once they are under 0.35 eV/Å and two steps have gained under 0.03 eV.", "check_against_measurements": {"summary": "This method failed its comparison with measurements on such contacts. Against published barriers of 12 compound contacts on Si and Ge, half of them sputtered nitrides and most with one reading, it was 0.30 eV off (root mean square). The difference between two contacts was 0.36 eV off, which is worse than the 0.26 eV of predicting none, and had the right sign in only 7 of 18 pairs that differ by 0.2 eV or more. Three of the nitrides, including the worst miss, had an amorphous layer at the interface, which the calculation lacks, but it fails without them too. SiGe and interface energies are unchecked. So these values are this method's, and aren't known to be a real contact's.", "properties": {}}, "notes": ["every interface is clean and at 0 K; the search lets the outer 3 to 4 Å of each crystal mix, which for a reactive metal can take up most or all of the contact, as that may be only 11 Å thick", "the search is short and can miss the lowest arrangement, and the barriers have no image lowering or band bending", "the k-mesh is shifted to leave out the zone's centre, so states at a band's very edge aren't sampled; a negative barrier means that the Fermi level lies in the band, and its size is rough", "VASP supplied the band edges' small steps from the k-mesh to the true extrema, and the spin–orbit shift"], "caution": "Some of these results are doubtful; see the notes after them.", "electron_barrier_eV": 0.38, "hole_barrier_eV": 0.73, "hse06_band_gap_eV": 1.12, "interface_energy_J_per_m2": -0.99, "values_are": "means over the cells", "cells_without_a_result": 0, "barrier_standard_error_eV": 0.07, "barrier_standard_error_is": "from the 0.14 eV by which such a contact's cells usually scatter", "chemical_potentials_against_the_elements_eV": {"Si": 0.0, "La": -0.52, "Ni": -0.17}, "cells": [{"contact_face": "(0001)", "contact_strains_percent": [1.5, 1.5], "area_angstrom2": 89.7, "formula": "La23Ni62Si112", "electron_barrier_eV": 0.29, "hole_barrier_eV": 0.83, "interface_energy_J_per_m2": -1.19, "rough_electron_barriers_at_the_semiconductors_upper_and_lower_faces_from_the_field_in_its_middle_eV": [0.4, 0.17], "depth_of_the_deepest_atom_whose_bonding_differs_from_the_bulks_angstrom": 3.9, "k_mesh": [4, 4, 1], "largest_force_eV_per_angstrom": 0.09, "relaxation_settled": true, "thickest_mixed_layer_angstrom": 4.5, "contact_atoms": 85, "contact_atoms_over_3.6_angstrom_from_the_semiconductors": 37, "structure_from_the_learned_potential": {"lattice_angstrom": [[-1.923, 9.993, 0.0], [-7.693, -6.662, 0.0], [-3.467, -3.917, 39.152]], "species": ["La", "La", "La", "La", "Ni", "Ni", "Ni", "Ni", "La", "La", "La", "Si", "Si", "La", "Si", "Ni", "Si", "Si", "Ni", "Si", "Ni", "Ni", "Ni", "Ni", "Si", "Ni", "Ni", "Si", "Si", "Si", "Si", "Si", "Si", "La", "Si", "La", "Ni", "Si", "Si", "Si", "Si", "Si", "Si", "Si", "Si", "Si", "Si", "Si", "Si", "Si", "Si", "Si", "Si", "Si", "Si", "Si", "Si", "Si", "Si", "Si", "Si", "Si", "Si", "Si", "Si", "Si", "Si", "Si", "Si", "Si", "Si", "Si", "Si", "Si", "Si", "Si", "Si", "Si", "Si", "Si", "Si", "Si", "Si", "Si", "Si", "Si", "Si", "Si", "Si", "Si", "Si", "Si", "Si", "Si", "Si", "Si", "Si", "Si", "Si", "Si", "Si", "Si", "Si", "Si", "Si", "Si", "Si", "Si", "Si", "Si", "Si", "Si", "Si", "Si", "Si", "Si", "Si", "Si", "Si", "Si", "Si", "Ni", "Si", "Si", "Ni", "Si", "Si", "La", "La", "Si", "Si", "Ni", "Ni", "Si", "Ni", "Ni", "Si", "Ni", "Ni", "Ni", "Ni", "Si", "Ni", "Si", "Ni", "Ni", "Si", "Si", "Si", "Si", "La", "La", "La", "Ni", "Ni", "Ni", "Ni", "La", "La", "La", "La", "Ni", "Ni", "Ni", "Ni", "Ni", "Ni", "Ni", "Ni", "Ni", "Ni", "Ni", "Ni", "Ni", "Ni", "Ni", "Ni", "La", "La", "La", "La", "Ni", "Ni", "Ni", "Ni", "Ni", "Ni", "Ni", "Ni", "Ni", "Ni", "Ni", "Ni", "Ni", "Ni", "Ni", "Ni"], "cartesian_positions_angstrom": [[-3.677, -0.87, -16.09], [-4.662, 4.184, -16.073], [-7.22, -3.294, -15.954], [-8.488, 0.748, -15.786], [-1.877, 4.868, -15.626], [-5.518, 1.559, -15.481], [-4.552, -3.466, -15.486], [-0.904, -0.531, -15.126], [-2.31, 2.028, -14.787], [-7.772, 3.942, -14.702], [-4.042, 6.591, -13.805], [-1.469, 4.842, -13.447], [-5.282, 2.281, -13.381], [-5.955, -0.662, -13.354], [-2.304, -0.452, -13.111], [-5.179, -3.542, -13.003], [-1.894, 8.786, -12.95], [-7.504, -3.811, -12.921], [-8.712, 0.154, -12.403], [-3.424, 3.55, -12.35], [-5.57, 4.237, -12.077], [-0.594, 0.879, -12.036], [-3.454, 1.241, -11.916], [-7.298, 2.235, -11.921], [-7.795, 4.686, -11.829], [-3.921, -1.591, -11.821], [-7.759, -2.031, -11.576], [-5.457, 6.266, -11.086], [-1.621, 2.619, -10.944], [-5.743, -2.694, -10.746], [-5.346, 2.38, -10.73], [-7.202, 0.252, -10.644], [-4.754, 0.027, -10.424], [-2.403, 5.487, -10.307], [-8.786, 3.274, -10.357], [-1.925, -1.072, -10.071], [-7.0, 4.994, -9.769], [-5.691, 3.31, -8.464], [-1.869, 3.194, -8.413], [-5.765, -3.244, -8.367], [-7.702, 0.012, -8.295], [-4.011, 0.025, -8.155], [-3.976, 6.614, -8.12], [-9.541, 3.295, -8.095], [-7.622, 4.47, -7.52], [-7.725, -2.247, -7.525], [-3.807, 4.338, -7.49], [-1.958, 1.063, -7.479], [-1.969, 7.699, -7.449], [-5.875, 1.196, -7.403], [-3.918, -2.195, -7.406], [-7.693, -2.221, -5.104], [-1.923, 7.773, -5.104], [-5.77, 1.11, -5.104], [-7.693, 4.442, -5.104], [-1.923, 1.11, -5.104], [-3.846, 4.442, -5.104], [-3.846, -2.221, -5.104], [-5.77, -1.11, -4.318], [-7.693, 2.221, -4.318], [-3.846, 2.221, -4.318], [-5.77, 5.552, -4.318], [-7.693, -4.442, -4.318], [-1.923, 5.552, -4.318], [-1.923, -1.11, -4.318], [-5.77, -1.11, -1.963], [-7.693, 2.221, -1.963], [-3.846, 2.221, -1.963], [-5.77, 5.552, -1.963], [-7.693, -4.442, -1.963], [-1.923, 5.552, -1.963], [-1.923, -1.11, -1.963], [-3.846, 0.0, -1.178], [-5.77, 3.331, -1.178], [-1.923, 3.331, -1.178], [-3.846, 6.662, -1.178], [-5.77, -3.331, -1.178], [-7.693, 0.0, -1.178], [-1.923, 9.993, -1.178], [-3.846, 0.0, 1.178], [-5.77, 3.331, 1.178], [-1.923, 3.331, 1.178], [-3.846, 6.662, 1.178], [-5.77, -3.331, 1.178], [-7.693, 0.0, 1.178], [-1.923, 9.993, 1.178], [-1.923, 1.11, 1.963], [-3.846, 4.442, 1.963], [-7.693, -2.221, 1.963], [-1.923, 7.773, 1.963], [-3.846, -2.221, 1.963], [-5.77, 1.11, 1.963], [-7.693, 4.442, 1.963], [-1.923, 1.11, 4.318], [-3.846, 4.442, 4.318], [-7.693, -2.221, 4.318], [-1.923, 7.773, 4.318], [-3.846, -2.221, 4.318], [-5.77, 1.11, 4.318], [-7.693, 4.442, 4.318], [-7.693, -4.442, 5.104], [-1.923, 5.552, 5.104], [-5.77, -1.11, 5.104], [-7.693, 2.221, 5.104], [-1.923, -1.11, 5.104], [-3.846, 2.221, 5.104], [-5.77, 5.552, 5.104], [-1.905, 5.463, 7.398], [-1.936, -1.067, 7.402], [-5.755, -1.075, 7.43], [-7.686, -4.486, 7.493], [-5.756, 5.544, 7.509], [-7.638, 2.294, 7.469], [-3.835, 2.24, 7.548], [-3.771, 6.694, 8.067], [-7.721, -0.07, 8.189], [-5.798, -3.278, 8.219], [-3.843, -0.058, 8.316], [-1.824, 3.34, 8.394], [-5.784, 3.356, 8.457], [-0.115, -0.007, 8.429], [-8.434, 1.641, 9.449], [-2.649, 7.203, 10.067], [-6.381, -2.485, 10.368], [-6.746, 3.072, 10.499], [-3.744, -0.936, 10.57], [-7.942, -0.359, 10.659], [-5.637, 5.846, 10.722], [-3.692, 2.263, 10.701], [-1.027, 3.796, 10.837], [-0.764, -0.092, 10.836], [-3.845, 8.086, 11.634], [-2.277, 5.67, 11.619], [-6.434, 1.274, 11.781], [-8.829, 1.832, 11.79], [-5.684, -0.936, 11.85], [-8.148, 4.128, 12.009], [-0.784, 1.771, 12.084], [-6.62, -3.554, 12.288], [-2.77, 0.264, 12.326], [-5.77, 3.3, 12.792], [-3.797, 4.399, 12.913], [-7.873, -0.102, 13.062], [-3.768, -1.674, 13.11], [-1.318, 3.997, 13.207], [-4.295, 6.578, 13.577], [-2.346, 2.044, 13.721], [-7.577, 2.267, 13.715], [-6.729, -1.905, 13.823], [-2.182, 5.961, 13.977], [-2.745, 9.226, 14.322], [-5.059, 0.779, 14.6], [-6.631, 5.544, 14.573], [-3.225, 6.525, 15.879], [-7.234, 3.056, 15.748], [-2.462, 1.349, 15.865], [-6.066, -1.94, 15.941], [-7.712, -4.169, 15.914], [-3.878, 3.845, 16.067], [-8.072, 0.173, 16.266], [-3.346, -1.541, 16.384], [-2.328, 5.358, 17.88], [-6.168, 2.036, 17.683], [-1.412, 0.31, 17.756], [-5.211, -3.09, 17.813], [-4.752, 6.124, 17.799], [-8.63, 2.878, 17.648], [-3.828, 1.162, 17.793], [-7.615, -2.172, 17.892], [-2.821, 7.844, 17.824], [-6.668, 4.496, 17.641], [-1.903, 2.856, 17.816], [-5.674, -0.513, 17.836], [-1.419, 4.162, 19.787], [-5.324, 0.968, 19.674], [-2.223, 9.226, 19.666], [-6.174, 5.822, 19.768], [-7.128, -4.669, 19.577], [-3.294, -1.331, 19.8], [-8.13, 0.301, 19.684], [-4.294, 3.69, 19.721], [-3.401, 6.448, 19.807], [-7.184, 3.134, 19.658], [-2.337, 1.49, 19.712], [-6.089, -1.974, 19.78], [-1.872, 2.834, 21.769], [-5.704, -0.49, 21.616], [-2.796, 7.848, 21.672], [-6.649, 4.465, 21.749], [-7.593, -2.199, 21.674], [-3.847, 1.28, 21.553], [-8.553, 2.805, 21.648], [-4.778, 6.17, 21.863], [-2.377, 5.328, 21.726], [-6.243, 2.028, 21.623], [-1.27, 0.394, 21.532], [-5.167, -3.024, 21.796]]}, "structure_relaxed_in_r2scan": {"lattice_angstrom": [[-1.923, 9.993, 0.0], [-7.693, -6.662, 0.0], [-3.45, -3.897, 39.186]], "species": ["La", "La", "La", "La", "Ni", "Ni", "Ni", "Ni", "La", "La", "La", "Si", "Si", "La", "Si", "Ni", "Si", "Si", "Ni", "Si", "Ni", "Ni", "Ni", "Ni", "Si", "Ni", "Ni", "Si", "Si", "Si", "Si", "Si", "Si", "La", "Si", "La", "Ni", "Si", "Si", "Si", "Si", "Si", "Si", "Si", "Si", "Si", "Si", "Si", "Si", "Si", "Si", "Si", "Si", "Si", "Si", "Si", "Si", "Si", "Si", "Si", "Si", "Si", "Si", "Si", "Si", "Si", "Si", "Si", "Si", "Si", "Si", "Si", "Si", "Si", "Si", "Si", "Si", "Si", "Si", "Si", "Si", "Si", "Si", "Si", "Si", "Si", "Si", "Si", "Si", "Si", "Si", "Si", "Si", "Si", "Si", "Si", "Si", "Si", "Si", "Si", "Si", "Si", "Si", "Si", "Si", "Si", "Si", "Si", "Si", "Si", "Si", "Si", "Si", "Si", "Si", "Si", "Si", "Si", "Si", "Si", "Si", "Ni", "Si", "Si", "Ni", "Si", "Si", "La", "La", "Si", "Si", "Ni", "Ni", "Si", "Ni", "Ni", "Si", "Ni", "Ni", "Ni", "Ni", "Si", "Ni", "Si", "Ni", "Ni", "Si", "Si", "Si", "Si", "La", "La", "La", "Ni", "Ni", "Ni", "Ni", "La", "La", "La", "La", "Ni", "Ni", "Ni", "Ni", "Ni", "Ni", "Ni", "Ni", "Ni", "Ni", "Ni", "Ni", "Ni", "Ni", "Ni", "Ni", "La", "La", "La", "La", "Ni", "Ni", "Ni", "Ni", "Ni", "Ni", "Ni", "Ni", "Ni", "Ni", "Ni", "Ni", "Ni", "Ni", "Ni", "Ni"], "cartesian_positions_angstrom": [[-3.659, -0.878, -16.104], [-4.681, 4.184, -16.076], [-7.284, -3.391, -15.997], [-8.544, 0.742, -15.797], [-1.857, 4.867, -15.652], [-5.555, 1.544, -15.489], [-4.603, -3.478, -15.486], [-0.902, -0.527, -15.152], [-2.352, 2.024, -14.794], [-7.766, 3.905, -14.693], [-4.078, 6.572, -13.787], [-1.501, 4.807, -13.46], [-5.29, 2.267, -13.384], [-6.007, -0.688, -13.47], [-2.318, -0.458, -13.141], [-5.192, -3.501, -13.026], [-1.953, 8.756, -13.003], [-7.537, -3.836, -12.957], [-8.738, 0.148, -12.41], [-3.414, 3.531, -12.359], [-5.568, 4.218, -12.127], [-0.518, 0.84, -12.012], [-3.524, 1.218, -11.942], [-7.374, 2.275, -11.843], [-7.751, 4.731, -11.841], [-3.943, -1.583, -11.816], [-7.731, -2.032, -11.621], [-5.453, 6.261, -11.087], [-1.628, 2.574, -10.968], [-5.746, -2.692, -10.745], [-5.377, 2.406, -10.729], [-7.208, 0.253, -10.66], [-4.781, 0.034, -10.443], [-2.422, 5.45, -10.369], [-8.729, 3.426, -10.276], [-1.892, -1.034, -10.12], [-7.024, 5.035, -9.727], [-5.703, 3.321, -8.467], [-1.858, 3.205, -8.415], [-5.779, -3.229, -8.367], [-7.7, 0.01, -8.306], [-4.013, 0.028, -8.165], [-3.972, 6.619, -8.157], [-9.555, 3.281, -8.044], [-7.637, 4.48, -7.51], [-7.718, -2.242, -7.512], [-3.816, 4.344, -7.489], [-1.961, 1.081, -7.476], [-1.973, 7.676, -7.432], [-5.882, 1.206, -7.408], [-3.921, -2.199, -7.41], [-7.693, -2.221, -5.104], [-1.923, 7.773, -5.104], [-5.77, 1.11, -5.104], [-7.693, 4.442, -5.104], [-1.923, 1.11, -5.104], [-3.846, 4.442, -5.104], [-3.846, -2.221, -5.104], [-5.77, -1.11, -4.318], [-7.693, 2.221, -4.318], [-3.846, 2.221, -4.318], [-5.77, 5.552, -4.318], [-7.693, -4.442, -4.318], [-1.923, 5.552, -4.318], [-1.923, -1.11, -4.318], [-5.77, -1.11, -1.963], [-7.693, 2.221, -1.963], [-3.846, 2.221, -1.963], [-5.77, 5.552, -1.963], [-7.693, -4.442, -1.963], [-1.923, 5.552, -1.963], [-1.923, -1.11, -1.963], [-3.846, 0.0, -1.178], [-5.77, 3.331, -1.178], [-1.923, 3.331, -1.178], [-3.846, 6.662, -1.178], [-5.77, -3.331, -1.178], [-7.693, 0.0, -1.178], [-1.923, 9.993, -1.178], [-3.846, 0.0, 1.178], [-5.77, 3.331, 1.178], [-1.923, 3.331, 1.178], [-3.846, 6.662, 1.178], [-5.77, -3.331, 1.178], [-7.693, 0.0, 1.178], [-1.923, 9.993, 1.178], [-1.923, 1.11, 1.963], [-3.846, 4.442, 1.963], [-7.693, -2.221, 1.963], [-1.923, 7.773, 1.963], [-3.846, -2.221, 1.963], [-5.77, 1.11, 1.963], [-7.693, 4.442, 1.963], [-1.923, 1.11, 4.318], [-3.846, 4.442, 4.318], [-7.693, -2.221, 4.318], [-1.923, 7.773, 4.318], [-3.846, -2.221, 4.318], [-5.77, 1.11, 4.318], [-7.693, 4.442, 4.318], [-7.693, -4.442, 5.104], [-1.923, 5.552, 5.104], [-5.77, -1.11, 5.104], [-7.693, 2.221, 5.104], [-1.923, -1.11, 5.104], [-3.846, 2.221, 5.104], [-5.77, 5.552, 5.104], [-1.887, 5.482, 7.398], [-1.925, -1.053, 7.396], [-5.756, -1.063, 7.432], [-7.683, -4.488, 7.491], [-5.756, 5.535, 7.505], [-7.651, 2.289, 7.436], [-3.839, 2.252, 7.552], [-3.762, 6.704, 8.065], [-7.702, -0.021, 8.172], [-5.803, -3.272, 8.218], [-3.83, -0.073, 8.326], [-1.808, 3.361, 8.393], [-5.82, 3.34, 8.466], [-0.114, 0.002, 8.436], [-8.415, 1.7, 9.458], [-2.64, 7.22, 10.061], [-6.436, -2.426, 10.352], [-6.695, 3.065, 10.551], [-3.711, -0.972, 10.582], [-7.926, -0.313, 10.638], [-5.682, 5.841, 10.738], [-3.672, 2.232, 10.674], [-1.039, 3.818, 10.83], [-0.771, -0.084, 10.822], [-3.815, 8.094, 11.648], [-2.236, 5.712, 11.617], [-6.386, 1.249, 11.815], [-8.759, 1.891, 11.783], [-5.647, -0.974, 11.87], [-8.17, 4.15, 11.996], [-0.808, 1.776, 12.077], [-6.654, -3.552, 12.271], [-2.793, 0.251, 12.351], [-5.693, 3.302, 12.819], [-3.766, 4.424, 12.877], [-7.871, -0.084, 13.069], [-3.751, -1.687, 13.131], [-1.342, 4.001, 13.193], [-4.301, 6.579, 13.605], [-2.376, 2.039, 13.731], [-7.528, 2.297, 13.723], [-6.735, -1.89, 13.812], [-2.185, 5.953, 13.976], [-2.71, 9.208, 14.261], [-5.055, 0.745, 14.644], [-6.648, 5.529, 14.553], [-3.216, 6.506, 15.893], [-7.24, 3.041, 15.784], [-2.464, 1.366, 15.882], [-6.131, -1.951, 15.947], [-7.719, -4.214, 15.888], [-3.918, 3.844, 16.036], [-8.079, 0.183, 16.255], [-3.336, -1.571, 16.383], [-2.32, 5.344, 17.896], [-6.151, 2.018, 17.69], [-1.412, 0.297, 17.758], [-5.216, -3.088, 17.822], [-4.739, 6.115, 17.822], [-8.626, 2.869, 17.674], [-3.821, 1.141, 17.815], [-7.616, -2.19, 17.916], [-2.811, 7.843, 17.835], [-6.645, 4.492, 17.649], [-1.914, 2.841, 17.825], [-5.67, -0.523, 17.83], [-1.433, 4.13, 19.797], [-5.347, 0.949, 19.683], [-2.225, 9.238, 19.692], [-6.186, 5.803, 19.775], [-7.114, -4.678, 19.559], [-3.287, -1.342, 19.814], [-8.138, 0.298, 19.694], [-4.298, 3.674, 19.714], [-3.406, 6.445, 19.839], [-7.18, 3.134, 19.682], [-2.291, 1.478, 19.733], [-6.071, -1.976, 19.802], [-1.873, 2.82, 21.798], [-5.718, -0.493, 21.635], [-2.802, 7.839, 21.705], [-6.631, 4.46, 21.755], [-7.61, -2.189, 21.678], [-3.843, 1.278, 21.551], [-8.548, 2.792, 21.683], [-4.766, 6.157, 21.882], [-2.374, 5.308, 21.733], [-6.232, 2.029, 21.64], [-1.271, 0.372, 21.587], [-5.156, -3.016, 21.815]]}}, {"contact_face": "(0001)", "contact_strains_percent": [1.5, 1.5], "area_angstrom2": 89.7, "formula": "La27Ni78Si111", "electron_barrier_eV": 0.29, "hole_barrier_eV": 0.83, "interface_energy_J_per_m2": -1.06, "depth_of_the_deepest_atom_whose_bonding_differs_from_the_bulks_angstrom": 3.9, "k_mesh": [4, 4, 1], "largest_force_eV_per_angstrom": 0.088, "relaxation_settled": true, "thickest_mixed_layer_angstrom": 3.5, "contact_atoms": 105, "contact_atoms_over_3.6_angstrom_from_the_semiconductors": 60, "structure_from_the_learned_potential": {"lattice_angstrom": [[-1.923, 9.993, 0.0], [-7.693, -6.662, 0.0], [-2.831, 3.772, 41.727]], "species": ["La", "La", "Ni", "Ni", "Ni", "Ni", "Ni", "Ni", "La", "La", "Ni", "Ni", "Si", "Si", "Si", "Si", "Si", "Si", "Si", "Ni", "Ni", "Ni", "Ni", "Ni", "Ni", "Si", "Si", "Ni", "Si", "Si", "Si", "Ni", "Si", "Si", "La", "Si", "Si", "Si", "Si", "Si", "Si", "Si", "Si", "Si", "Si", "Si", "Si", "Si", "Si", "Si", "Si", "Si", "Si", "Si", "Si", "Si", "Si", "Si", "Si", "Si", "Si", "Si", "Si", "Si", "Si", "Si", "Si", "Si", "Si", "Si", "Si", "Si", "Si", "Si", "Si", "Si", "Si", "Si", "Si", "Si", "Si", "Si", "Si", "Si", "Si", "Si", "Si", "Si", "Si", "Si", "Si", "Si", "Si", "Si", "Si", "Si", "Si", "Si", "Si", "Si", "Si", "Si", "Si", "Si", "Si", "Si", "Si", "Si", "Si", "Si", "Si", "Si", "Si", "Si", "Si", "Si", "Si", "Si", "Si", "Ni", "Si", "Si", "La", "Si", "Si", "Si", "Si", "Si", "La", "Ni", "Ni", "Ni", "Ni", "Ni", "Si", "Si", "Ni", "Ni", "Ni", "Si", "Si", "Si", "Si", "Ni", "La", "La", "La", "La", "Ni", "Ni", "Ni", "Ni", "La", "La", "La", "La", "Ni", "Ni", "Ni", "Ni", "Ni", "Ni", "Ni", "Ni", "Ni", "Ni", "Ni", "Ni", "Ni", "Ni", "Ni", "Ni", "La", "La", "La", "La", "Ni", "Ni", "Ni", "Ni", "Ni", "Ni", "Ni", "Ni", "Ni", "Ni", "Ni", "Ni", "Ni", "Ni", "Ni", "Ni", "La", "La", "La", "La", "Ni", "Ni", "Ni", "Ni", "La", "La", "La", "La", "Ni", "Ni", "Ni", "Ni", "Ni", "Ni", "Ni", "Ni", "Ni", "Ni", "Ni", "Ni"], "cartesian_positions_angstrom": [[-5.208, -3.84, -14.636], [-6.121, 1.212, -14.141], [-4.147, 6.508, -14.565], [-3.072, 1.385, -14.23], [-1.344, 7.086, -14.306], [-4.156, -1.027, -14.357], [-5.124, 4.128, -14.298], [-8.002, 3.298, -14.178], [-2.359, 4.251, -14.087], [-1.4, -0.938, -13.781], [-8.109, -4.789, -14.171], [-7.347, -1.732, -14.079], [-5.655, -1.372, -12.744], [-4.715, 6.023, -12.535], [-3.595, 1.552, -12.086], [-6.415, 3.898, -12.492], [-6.9, -5.714, -12.322], [-9.16, 0.446, -12.079], [-7.619, -3.425, -12.4], [-7.844, 2.281, -11.605], [-4.205, 3.766, -11.728], [-3.874, -2.124, -11.744], [-1.392, 1.278, -11.734], [-3.512, 7.516, -10.736], [-5.439, -3.985, -11.933], [-2.729, -0.441, -10.728], [-0.258, -0.522, -10.566], [-4.994, 0.016, -10.877], [-1.972, 3.222, -10.703], [-7.245, 0.285, -10.472], [-5.677, 2.285, -10.652], [-8.26, -1.579, -11.369], [-2.821, 5.427, -10.929], [-6.07, -2.212, -10.466], [-5.841, 5.475, -9.807], [-3.791, -0.049, -8.47], [-7.675, 0.07, -8.187], [-0.024, 0.014, -8.273], [-1.946, 3.286, -8.311], [-5.858, -3.144, -8.176], [-5.75, 3.123, -8.221], [-3.673, 6.783, -8.456], [-7.711, 4.441, -7.509], [-7.806, -2.158, -7.436], [-1.951, 1.093, -7.476], [-3.777, -2.199, -7.485], [-5.678, 0.978, -7.404], [-1.877, 7.839, -7.415], [-3.826, 4.468, -7.517], [-7.693, -2.221, -5.104], [-1.923, 7.773, -5.104], [-5.77, 1.11, -5.104], [-7.693, 4.442, -5.104], [-1.923, 1.11, -5.104], [-3.846, 4.442, -5.104], [-3.846, -2.221, -5.104], [-5.77, -1.11, -4.318], [-7.693, 2.221, -4.318], [-3.846, 2.221, -4.318], [-5.77, 5.552, -4.318], [-7.693, -4.442, -4.318], [-1.923, 5.552, -4.318], [-1.923, -1.11, -4.318], [-5.77, -1.11, -1.963], [-7.693, 2.221, -1.963], [-3.846, 2.221, -1.963], [-5.77, 5.552, -1.963], [-7.693, -4.442, -1.963], [-1.923, 5.552, -1.963], [-1.923, -1.11, -1.963], [-3.846, 0.0, -1.178], [-5.77, 3.331, -1.178], [-1.923, 3.331, -1.178], [-3.846, 6.662, -1.178], [-5.77, -3.331, -1.178], [-7.693, 0.0, -1.178], [-1.923, 9.993, -1.178], [-3.846, 0.0, 1.178], [-5.77, 3.331, 1.178], [-1.923, 3.331, 1.178], [-3.846, 6.662, 1.178], [-5.77, -3.331, 1.178], [-7.693, 0.0, 1.178], [-1.923, 9.993, 1.178], [-1.923, 1.11, 1.963], [-3.846, 4.442, 1.963], [-7.693, -2.221, 1.963], [-1.923, 7.773, 1.963], [-3.846, -2.221, 1.963], [-5.77, 1.11, 1.963], [-7.693, 4.442, 1.963], [-1.923, 1.11, 4.318], [-3.846, 4.442, 4.318], [-7.693, -2.221, 4.318], [-1.923, 7.773, 4.318], [-3.846, -2.221, 4.318], [-5.77, 1.11, 4.318], [-7.693, 4.442, 4.318], [-7.693, -4.442, 5.104], [-1.923, 5.552, 5.104], [-5.77, -1.11, 5.104], [-7.693, 2.221, 5.104], [-1.923, -1.11, 5.104], [-3.846, 2.221, 5.104], [-5.77, 5.552, 5.104], [-7.637, -4.463, 7.399], [-3.905, 2.254, 7.405], [-7.684, 2.201, 7.445], [-1.884, 5.549, 7.49], [-5.764, -1.125, 7.489], [-1.971, -1.135, 7.471], [-5.822, 5.553, 7.59], [-1.908, 3.214, 8.106], [-1.947, 9.968, 8.128], [-3.866, 0.082, 8.252], [-7.616, 0.041, 8.352], [-3.832, 6.669, 8.359], [-5.793, 3.286, 8.363], [-5.876, -3.301, 8.417], [-1.861, 0.037, 9.888], [-1.614, 2.33, 10.314], [-9.359, 2.848, 10.411], [-1.901, 5.169, 10.485], [-3.501, 7.763, 10.586], [-4.295, 0.415, 10.568], [-6.935, -3.209, 10.691], [-5.678, 2.52, 10.69], [-7.035, 0.43, 10.728], [-6.016, 5.601, 10.872], [-7.587, -5.26, 11.602], [-3.582, 2.621, 11.596], [-5.75, -1.209, 11.63], [-3.162, -1.14, 11.675], [-7.704, 2.595, 11.8], [-9.092, 0.862, 11.954], [-2.188, 0.84, 12.148], [-3.971, 6.767, 12.622], [-6.167, -3.34, 12.874], [-5.697, 3.423, 12.878], [-3.679, 4.428, 13.097], [-7.352, -1.207, 13.227], [-4.137, -2.233, 13.267], [-7.988, 4.358, 13.253], [-1.833, 5.868, 13.366], [-4.949, 0.826, 13.641], [-1.177, 2.988, 14.019], [-2.665, 9.012, 14.101], [-5.884, 5.428, 15.025], [-4.144, 3.257, 15.208], [-7.844, -0.283, 15.268], [-3.296, -1.797, 15.376], [-6.903, -5.247, 15.362], [-7.147, 2.438, 15.735], [-6.078, -2.251, 15.898], [-2.887, 5.905, 15.919], [-2.412, 0.922, 16.097], [-6.532, 0.125, 17.344], [-2.696, 3.408, 17.29], [-7.521, 5.08, 17.433], [-3.659, 8.434, 17.304], [-8.928, 0.942, 17.315], [-5.094, 4.231, 17.401], [-7.987, -4.095, 17.292], [-4.144, -0.723, 17.423], [-8.428, -1.599, 17.385], [-4.675, 1.8, 17.282], [-9.444, 3.421, 17.303], [-5.537, 6.787, 17.449], [-1.274, 3.634, 19.284], [-5.096, 0.448, 19.303], [-2.239, 8.718, 19.281], [-6.034, 5.365, 19.334], [-2.214, 0.921, 19.385], [-6.056, -2.399, 19.308], [-3.154, 5.915, 19.305], [-7.039, 2.615, 19.263], [-7.969, -0.157, 19.313], [-4.087, 3.114, 19.333], [-7.096, -5.185, 19.34], [-3.11, -1.811, 19.365], [-8.461, -1.585, 21.24], [-4.616, 1.778, 21.292], [-9.428, 3.411, 21.297], [-5.568, 6.76, 21.28], [-7.986, -4.056, 21.299], [-4.142, -0.722, 21.278], [-8.958, 0.936, 21.254], [-5.087, 4.261, 21.282], [-2.682, 3.436, 21.305], [-6.53, 0.105, 21.249], [-3.632, 8.418, 21.313], [-7.503, 5.094, 21.268], [-2.216, 0.947, 22.706], [-6.026, -2.433, 22.674], [-3.208, 5.899, 22.69], [-7.005, 2.634, 22.664], [-1.237, 3.709, 23.396], [-5.096, 0.4, 23.317], [-2.216, 8.684, 23.406], [-6.051, 5.382, 23.381], [-8.012, -0.185, 23.912], [-4.118, 3.177, 24.255], [-7.031, -5.184, 24.135], [-3.147, -1.853, 24.148], [-7.49, -2.68, 25.495], [-3.605, 0.671, 25.365], [-8.531, 2.351, 25.519], [-4.623, 5.636, 25.518], [-2.204, 4.778, 25.524], [-6.086, 1.533, 25.376], [-1.251, -0.202, 25.52], [-5.078, -3.512, 25.563], [-1.691, 2.323, 25.544], [-5.59, -1.022, 25.283], [-2.75, 7.296, 25.569], [-6.573, 4.041, 25.442]]}, "structure_relaxed_in_r2scan": {"lattice_angstrom": [[-1.923, 9.993, 0.0], [-7.693, -6.662, 0.0], [-2.828, 3.821, 41.792]], "species": ["La", "La", "Ni", "Ni", "Ni", "Ni", "Ni", "Ni", "La", "La", "Ni", "Ni", "Si", "Si", "Si", "Si", "Si", "Si", "Si", "Ni", "Ni", "Ni", "Ni", "Ni", "Ni", "Si", "Si", "Ni", "Si", "Si", "Si", "Ni", "Si", "Si", "La", "Si", "Si", "Si", "Si", "Si", "Si", "Si", "Si", "Si", "Si", "Si", "Si", "Si", "Si", "Si", "Si", "Si", "Si", "Si", "Si", "Si", "Si", "Si", "Si", "Si", "Si", "Si", "Si", "Si", "Si", "Si", "Si", "Si", "Si", "Si", "Si", "Si", "Si", "Si", "Si", "Si", "Si", "Si", "Si", "Si", "Si", "Si", "Si", "Si", "Si", "Si", "Si", "Si", "Si", "Si", "Si", "Si", "Si", "Si", "Si", "Si", "Si", "Si", "Si", "Si", "Si", "Si", "Si", "Si", "Si", "Si", "Si", "Si", "Si", "Si", "Si", "Si", "Si", "Si", "Si", "Si", "Si", "Si", "Si", "Ni", "Si", "Si", "La", "Si", "Si", "Si", "Si", "Si", "La", "Ni", "Ni", "Ni", "Ni", "Ni", "Si", "Si", "Ni", "Ni", "Ni", "Si", "Si", "Si", "Si", "Ni", "La", "La", "La", "La", "Ni", "Ni", "Ni", "Ni", "La", "La", "La", "La", "Ni", "Ni", "Ni", "Ni", "Ni", "Ni", "Ni", "Ni", "Ni", "Ni", "Ni", "Ni", "Ni", "Ni", "Ni", "Ni", "La", "La", "La", "La", "Ni", "Ni", "Ni", "Ni", "Ni", "Ni", "Ni", "Ni", "Ni", "Ni", "Ni", "Ni", "Ni", "Ni", "Ni", "Ni", "La", "La", "La", "La", "Ni", "Ni", "Ni", "Ni", "La", "La", "La", "La", "Ni", "Ni", "Ni", "Ni", "Ni", "Ni", "Ni", "Ni", "Ni", "Ni", "Ni", "Ni"], "cartesian_positions_angstrom": [[-5.183, -3.907, -14.666], [-6.178, 1.154, -14.063], [-4.169, 6.468, -14.59], [-3.15, 1.396, -14.274], [-1.387, 7.083, -14.315], [-4.24, -1.147, -14.446], [-5.163, 3.97, -14.355], [-8.018, 3.285, -14.209], [-2.368, 4.25, -14.128], [-1.515, -0.946, -13.79], [-8.102, -4.806, -14.206], [-7.285, -1.855, -14.105], [-5.618, -1.446, -12.727], [-4.696, 6.036, -12.532], [-3.605, 1.561, -12.097], [-6.402, 3.909, -12.491], [-6.92, -5.751, -12.349], [-9.141, 0.53, -12.065], [-7.682, -3.484, -12.376], [-7.789, 2.345, -11.522], [-4.17, 3.803, -11.723], [-3.886, -2.167, -11.643], [-1.396, 1.283, -11.724], [-3.494, 7.531, -10.688], [-5.504, -3.97, -11.967], [-2.693, -0.437, -10.752], [-0.247, -0.505, -10.562], [-4.962, 0.019, -10.754], [-1.957, 3.264, -10.724], [-7.232, 0.318, -10.471], [-5.63, 2.287, -10.638], [-8.175, -1.536, -11.458], [-2.768, 5.462, -11.0], [-6.047, -2.175, -10.436], [-5.84, 5.442, -9.836], [-3.821, -0.048, -8.479], [-7.689, 0.077, -8.196], [-0.019, 0.026, -8.274], [-1.941, 3.286, -8.324], [-5.85, -3.144, -8.159], [-5.747, 3.123, -8.188], [-3.683, 6.786, -8.437], [-7.711, 4.445, -7.49], [-7.812, -2.154, -7.444], [-1.962, 1.091, -7.484], [-3.773, -2.19, -7.48], [-5.689, 0.965, -7.396], [-1.881, 7.848, -7.415], [-3.815, 4.464, -7.512], [-7.693, -2.221, -5.104], [-1.923, 7.773, -5.104], [-5.77, 1.11, -5.104], [-7.693, 4.442, -5.104], [-1.923, 1.11, -5.104], [-3.846, 4.442, -5.104], [-3.846, -2.221, -5.104], [-5.77, -1.11, -4.318], [-7.693, 2.221, -4.318], [-3.846, 2.221, -4.318], [-5.77, 5.552, -4.318], [-7.693, -4.442, -4.318], [-1.923, 5.552, -4.318], [-1.923, -1.11, -4.318], [-5.77, -1.11, -1.963], [-7.693, 2.221, -1.963], [-3.846, 2.221, -1.963], [-5.77, 5.552, -1.963], [-7.693, -4.442, -1.963], [-1.923, 5.552, -1.963], [-1.923, -1.11, -1.963], [-3.846, 0.0, -1.178], [-5.77, 3.331, -1.178], [-1.923, 3.331, -1.178], [-3.846, 6.662, -1.178], [-5.77, -3.331, -1.178], [-7.693, 0.0, -1.178], [-1.923, 9.993, -1.178], [-3.846, 0.0, 1.178], [-5.77, 3.331, 1.178], [-1.923, 3.331, 1.178], [-3.846, 6.662, 1.178], [-5.77, -3.331, 1.178], [-7.693, 0.0, 1.178], [-1.923, 9.993, 1.178], [-1.923, 1.11, 1.963], [-3.846, 4.442, 1.963], [-7.693, -2.221, 1.963], [-1.923, 7.773, 1.963], [-3.846, -2.221, 1.963], [-5.77, 1.11, 1.963], [-7.693, 4.442, 1.963], [-1.923, 1.11, 4.318], [-3.846, 4.442, 4.318], [-7.693, -2.221, 4.318], [-1.923, 7.773, 4.318], [-3.846, -2.221, 4.318], [-5.77, 1.11, 4.318], [-7.693, 4.442, 4.318], [-7.693, -4.442, 5.104], [-1.923, 5.552, 5.104], [-5.77, -1.11, 5.104], [-7.693, 2.221, 5.104], [-1.923, -1.11, 5.104], [-3.846, 2.221, 5.104], [-5.77, 5.552, 5.104], [-7.615, -4.461, 7.397], [-3.906, 2.253, 7.404], [-7.676, 2.191, 7.44], [-1.869, 5.535, 7.474], [-5.752, -1.118, 7.495], [-1.958, -1.126, 7.466], [-5.813, 5.567, 7.562], [-1.894, 3.196, 8.102], [-1.925, 9.98, 8.117], [-3.856, 0.085, 8.262], [-7.608, 0.036, 8.359], [-3.813, 6.67, 8.328], [-5.79, 3.302, 8.35], [-5.88, -3.281, 8.433], [-1.922, 0.018, 9.822], [-1.613, 2.309, 10.314], [-9.39, 2.952, 10.425], [-1.959, 5.151, 10.49], [-3.47, 7.789, 10.585], [-4.279, 0.448, 10.582], [-6.979, -3.144, 10.687], [-5.665, 2.531, 10.655], [-7.035, 0.469, 10.73], [-6.039, 5.63, 10.876], [-7.591, -5.197, 11.614], [-3.593, 2.587, 11.598], [-5.72, -1.146, 11.618], [-3.148, -1.151, 11.662], [-7.701, 2.594, 11.766], [-9.076, 0.851, 11.983], [-2.197, 0.832, 12.16], [-3.947, 6.765, 12.615], [-6.126, -3.296, 12.852], [-5.733, 3.432, 12.858], [-3.698, 4.427, 13.086], [-7.358, -1.228, 13.164], [-4.094, -2.231, 13.274], [-8.002, 4.383, 13.243], [-1.843, 5.82, 13.367], [-4.954, 0.773, 13.668], [-1.175, 2.98, 14.03], [-2.717, 9.01, 14.077], [-5.901, 5.406, 15.026], [-4.18, 3.271, 15.214], [-7.872, -0.298, 15.241], [-3.301, -1.811, 15.403], [-6.885, -5.293, 15.392], [-7.163, 2.388, 15.682], [-6.113, -2.265, 15.871], [-2.886, 5.932, 15.925], [-2.423, 0.924, 16.11], [-6.531, 0.109, 17.327], [-2.692, 3.407, 17.279], [-7.533, 5.067, 17.438], [-3.65, 8.435, 17.318], [-8.929, 0.942, 17.321], [-5.087, 4.212, 17.398], [-7.983, -4.105, 17.303], [-4.159, -0.742, 17.417], [-8.419, -1.621, 17.389], [-4.696, 1.792, 17.268], [-9.435, 3.405, 17.316], [-5.546, 6.79, 17.443], [-1.302, 3.621, 19.288], [-5.098, 0.44, 19.296], [-2.231, 8.743, 19.292], [-6.03, 5.351, 19.33], [-2.216, 0.914, 19.402], [-6.061, -2.422, 19.323], [-3.16, 5.921, 19.31], [-7.024, 2.607, 19.259], [-7.949, -0.167, 19.325], [-4.069, 3.108, 19.335], [-7.098, -5.215, 19.361], [-3.108, -1.816, 19.371], [-8.46, -1.595, 21.254], [-4.607, 1.764, 21.296], [-9.431, 3.401, 21.333], [-5.565, 6.756, 21.287], [-7.984, -4.063, 21.32], [-4.138, -0.728, 21.284], [-8.957, 0.931, 21.264], [-5.078, 4.251, 21.288], [-2.676, 3.423, 21.326], [-6.521, 0.104, 21.262], [-3.63, 8.412, 21.327], [-7.501, 5.091, 21.283], [-2.214, 0.943, 22.743], [-6.017, -2.436, 22.705], [-3.212, 5.882, 22.704], [-6.984, 2.645, 22.686], [-1.238, 3.711, 23.416], [-5.082, 0.388, 23.324], [-2.225, 8.679, 23.425], [-6.042, 5.37, 23.394], [-8.01, -0.179, 23.905], [-4.107, 3.171, 24.31], [-7.027, -5.188, 24.198], [-3.133, -1.87, 24.155], [-7.507, -2.685, 25.51], [-3.614, 0.655, 25.409], [-8.544, 2.338, 25.511], [-4.628, 5.646, 25.557], [-2.193, 4.787, 25.556], [-6.087, 1.494, 25.374], [-1.268, -0.194, 25.597], [-5.076, -3.528, 25.57], [-1.701, 2.323, 25.59], [-5.584, -1.026, 25.324], [-2.749, 7.299, 25.592], [-6.56, 4.044, 25.487]]}}, {"contact_face": "(01-12)", "contact_strains_percent": [1.5, 0.4], "area_angstrom2": 89.7, "formula": "La27Ni72Si101", "electron_barrier_eV": 0.53, "hole_barrier_eV": 0.59, "interface_energy_J_per_m2": -0.93, "rough_electron_barriers_at_the_semiconductors_upper_and_lower_faces_from_the_field_in_its_middle_eV": [0.67, 0.39], "depth_of_the_deepest_atom_whose_bonding_differs_from_the_bulks_angstrom": 3.9, "k_mesh": [4, 4, 1], "largest_force_eV_per_angstrom": 0.081, "relaxation_settled": true, "thickest_mixed_layer_angstrom": 3.4, "contact_atoms": 99, "contact_atoms_over_3.6_angstrom_from_the_semiconductors": 55, "structure_from_the_learned_potential": {"lattice_angstrom": [[-1.923, 9.993, 0.0], [-7.693, -6.662, 0.0], [2.416, 0.334, 39.4]], "species": ["Ni", "Ni", "Ni", "Ni", "Ni", "Ni", "La", "La", "Ni", "Ni", "La", "La", "Ni", "Ni", "Ni", "Ni", "La", "Si", "Si", "Si", "Ni", "La", "Ni", "Si", "Ni", "Si", "Si", "La", "Ni", "Ni", "La", "Ni", "Si", "Si", "Si", "Si", "Si", "Si", "Si", "Si", "Si", "Si", "Si", "Si", "Si", "Si", "Si", "Si", "Si", "Si", "Si", "Si", "Si", "Si", "Si", "Si", "Si", "Si", "Si", "Si", "Si", "Si", "Si", "Si", "Si", "Si", "Si", "Si", "Si", "Si", "Si", "Si", "Si", "Si", "Si", "Si", "Si", "Si", "Si", "Si", "Si", "Si", "Si", "Si", "Si", "Si", "Si", "Si", "Si", "Si", "Si", "Si", "Si", "Si", "Si", "Si", "Si", "Si", "Si", "Si", "Si", "Si", "Si", "Si", "Si", "Si", "Si", "Si", "Si", "Si", "Si", "Si", "Si", "Si", "Si", "Si", "Si", "La", "Si", "Ni", "Si", "La", "La", "Si", "Ni", "Ni", "Si", "Si", "Ni", "Ni", "Ni", "Ni", "Si", "Si", "Ni", "Ni", "Si", "Si", "Si", "Ni", "La", "La", "Ni", "Ni", "La", "Ni", "La", "Ni", "Ni", "Ni", "Ni", "Ni", "Ni", "Ni", "Ni", "Ni", "Ni", "Ni", "La", "La", "Ni", "Ni", "La", "La", "Ni", "Ni", "Ni", "Ni", "La", "La", "Ni", "Ni", "Ni", "Ni", "Ni", "Ni", "Ni", "Ni", "Ni", "Ni", "Ni", "Ni", "La", "La", "Ni", "Ni", "La", "La", "Ni", "Ni", "Ni", "Ni", "La", "La", "Ni", "Ni", "Ni", "Ni", "Ni", "Ni"], "cartesian_positions_angstrom": [[-6.541, 4.088, -14.847], [-2.169, 4.849, -14.866], [-4.065, 3.261, -14.819], [-1.695, 2.421, -14.752], [-5.089, -3.464, -14.733], [-7.022, -5.04, -14.658], [-6.334, 0.784, -14.66], [-1.59, -0.522, -14.104], [-1.464, 7.125, -14.049], [-4.453, -1.32, -13.986], [-4.19, 6.094, -13.611], [-7.564, -2.299, -13.433], [-8.298, 2.922, -13.402], [-3.404, 1.292, -13.168], [-7.269, 5.164, -12.807], [-2.578, 3.535, -12.788], [-5.46, 2.992, -12.514], [-4.689, -2.748, -12.202], [-8.13, 1.056, -12.074], [-4.703, -0.203, -12.056], [-2.51, 8.388, -11.874], [-7.464, -5.56, -11.241], [-2.52, 0.041, -10.974], [-2.702, 2.398, -10.861], [-6.697, -0.013, -10.667], [-4.257, 7.757, -10.751], [-6.485, -2.385, -10.478], [-1.917, 5.419, -10.391], [-4.535, 1.197, -10.282], [-4.431, -1.429, -10.144], [-5.897, 5.392, -9.905], [-8.652, 1.606, -9.782], [-6.528, 2.256, -9.876], [-3.715, 0.034, -8.458], [-1.974, 3.13, -8.419], [-7.521, 0.028, -8.411], [-9.507, 3.244, -8.35], [-3.817, 6.723, -8.249], [-5.906, -3.215, -8.226], [-5.816, 3.265, -7.859], [-5.629, 0.992, -7.408], [-3.871, -2.182, -7.522], [-7.857, -2.183, -7.496], [-1.83, 7.727, -7.498], [-3.786, 4.398, -7.5], [-1.815, 0.988, -7.482], [-7.766, 4.482, -7.406], [-7.693, -2.221, -5.104], [-1.923, 7.773, -5.104], [-5.77, 1.11, -5.104], [-7.693, 4.442, -5.104], [-1.923, 1.11, -5.104], [-3.846, 4.442, -5.104], [-3.846, -2.221, -5.104], [-5.77, -1.11, -4.318], [-7.693, 2.221, -4.318], [-3.846, 2.221, -4.318], [-5.77, 5.552, -4.318], [-7.693, -4.442, -4.318], [-1.923, 5.552, -4.318], [-1.923, -1.11, -4.318], [-5.77, -1.11, -1.963], [-7.693, 2.221, -1.963], [-3.846, 2.221, -1.963], [-5.77, 5.552, -1.963], [-7.693, -4.442, -1.963], [-1.923, 5.552, -1.963], [-1.923, -1.11, -1.963], [-3.846, 0.0, -1.178], [-5.77, 3.331, -1.178], [-1.923, 3.331, -1.178], [-3.846, 6.662, -1.178], [-5.77, -3.331, -1.178], [-7.693, 0.0, -1.178], [-1.923, 9.993, -1.178], [-3.846, 0.0, 1.178], [-5.77, 3.331, 1.178], [-1.923, 3.331, 1.178], [-3.846, 6.662, 1.178], [-5.77, -3.331, 1.178], [-7.693, 0.0, 1.178], [-1.923, 9.993, 1.178], [-1.923, 1.11, 1.963], [-3.846, 4.442, 1.963], [-7.693, -2.221, 1.963], [-1.923, 7.773, 1.963], [-3.846, -2.221, 1.963], [-5.77, 1.11, 1.963], [-7.693, 4.442, 1.963], [-1.923, 1.11, 4.318], [-3.846, 4.442, 4.318], [-7.693, -2.221, 4.318], [-1.923, 7.773, 4.318], [-3.846, -2.221, 4.318], [-5.77, 1.11, 4.318], [-7.693, 4.442, 4.318], [-7.693, -4.442, 5.104], [-1.923, 5.552, 5.104], [-5.77, -1.11, 5.104], [-7.693, 2.221, 5.104], [-1.923, -1.11, 5.104], [-3.846, 2.221, 5.104], [-5.77, 5.552, 5.104], [-1.926, 5.515, 7.442], [-5.821, 5.522, 7.449], [-7.809, -4.514, 7.471], [-7.682, 2.233, 7.414], [-1.961, -1.092, 7.461], [-5.679, -1.111, 7.487], [-3.862, 2.274, 7.516], [-7.645, -0.004, 8.123], [-5.88, -3.385, 8.158], [-3.868, 6.651, 8.174], [-5.824, 3.337, 8.339], [-1.902, 9.864, 8.392], [-1.966, 3.356, 8.428], [-3.767, 0.12, 8.477], [-4.02, -2.4, 10.161], [-7.324, 0.816, 10.269], [-8.783, 2.525, 10.508], [-1.303, -0.511, 10.678], [-7.54, -4.256, 10.611], [-2.308, 5.777, 10.647], [-6.447, 3.164, 10.688], [-3.182, 0.512, 10.756], [-5.497, 1.073, 11.518], [-3.657, 2.496, 11.634], [-6.407, -1.162, 11.831], [-6.305, 5.153, 11.908], [-2.358, -1.734, 12.295], [-7.928, 0.569, 12.397], [-8.256, 3.67, 12.537], [-2.042, 8.539, 12.609], [-4.103, -0.262, 12.79], [-2.987, 4.101, 13.082], [-4.738, -2.462, 13.07], [-4.613, 6.072, 13.101], [-8.403, -1.95, 13.138], [-5.952, -4.321, 13.45], [-2.288, 6.462, 13.622], [-1.377, 1.505, 13.822], [-5.79, 3.148, 13.922], [-8.856, 2.144, 14.614], [-4.069, 0.651, 14.801], [-6.778, -0.019, 14.84], [-6.943, -3.039, 14.964], [-2.234, -1.591, 15.084], [-6.223, 5.962, 15.063], [-3.906, 5.231, 15.151], [-1.535, 4.396, 15.192], [-8.275, 4.381, 15.216], [-3.362, 2.851, 15.448], [-7.45, 2.461, 16.579], [-2.644, 0.843, 16.674], [-5.117, 1.675, 16.676], [-0.316, -0.033, 16.563], [-5.568, 4.106, 16.603], [-0.782, 2.421, 16.494], [-1.906, 6.72, 16.725], [-4.893, -1.651, 16.79], [-7.694, -2.01, 17.202], [-4.817, 6.321, 17.238], [-3.014, 3.739, 18.025], [-5.931, -4.642, 17.871], [-6.867, 0.35, 17.899], [-2.07, -1.315, 17.933], [-6.077, 2.766, 18.629], [-1.198, 1.081, 18.596], [-4.084, 0.647, 19.064], [-8.888, 2.304, 19.017], [-8.117, -3.368, 19.222], [-5.32, 4.992, 19.263], [-6.259, -1.744, 19.24], [-3.384, 6.59, 19.261], [-8.652, -0.915, 19.267], [-3.854, -2.572, 19.253], [-7.461, -5.288, 20.606], [-4.607, 3.058, 20.627], [-7.029, 3.884, 20.621], [-2.184, 2.223, 20.602], [-5.568, -3.678, 20.605], [-2.703, 4.688, 20.668], [-1.942, -1.022, 20.855], [-6.798, 0.666, 20.851], [-1.924, 6.92, 21.294], [-4.812, -1.441, 21.275], [-4.965, 5.924, 21.962], [-7.824, -2.419, 21.897], [-8.805, 2.628, 22.03], [-3.98, 0.944, 21.929], [-6.044, -5.018, 22.646], [-3.163, 3.27, 22.611], [-6.119, 2.9, 23.132], [-1.142, 1.194, 23.099], [-2.408, 5.528, 23.221], [-5.258, -2.8, 23.276], [-8.184, 0.554, 23.317], [-3.382, -1.195, 23.31], [-2.848, 8.024, 23.38], [-5.754, -0.334, 23.297]]}, "structure_relaxed_in_r2scan": {"lattice_angstrom": [[-1.923, 9.993, 0.0], [-7.693, -6.662, 0.0], [2.411, 0.318, 39.432]], "species": ["Ni", "Ni", "Ni", "Ni", "Ni", "Ni", "La", "La", "Ni", "Ni", "La", "La", "Ni", "Ni", "Ni", "Ni", "La", "Si", "Si", "Si", "Ni", "La", "Ni", "Si", "Ni", "Si", "Si", "La", "Ni", "Ni", "La", "Ni", "Si", "Si", "Si", "Si", "Si", "Si", "Si", "Si", "Si", "Si", "Si", "Si", "Si", "Si", "Si", "Si", "Si", "Si", "Si", "Si", "Si", "Si", "Si", "Si", "Si", "Si", "Si", "Si", "Si", "Si", "Si", "Si", "Si", "Si", "Si", "Si", "Si", "Si", "Si", "Si", "Si", "Si", "Si", "Si", "Si", "Si", "Si", "Si", "Si", "Si", "Si", "Si", "Si", "Si", "Si", "Si", "Si", "Si", "Si", "Si", "Si", "Si", "Si", "Si", "Si", "Si", "Si", "Si", "Si", "Si", "Si", "Si", "Si", "Si", "Si", "Si", "Si", "Si", "Si", "Si", "Si", "Si", "Si", "Si", "Si", "La", "Si", "Ni", "Si", "La", "La", "Si", "Ni", "Ni", "Si", "Si", "Ni", "Ni", "Ni", "Ni", "Si", "Si", "Ni", "Ni", "Si", "Si", "Si", "Ni", "La", "La", "Ni", "Ni", "La", "Ni", "La", "Ni", "Ni", "Ni", "Ni", "Ni", "Ni", "Ni", "Ni", "Ni", "Ni", "Ni", "La", "La", "Ni", "Ni", "La", "La", "Ni", "Ni", "Ni", "Ni", "La", "La", "Ni", "Ni", "Ni", "Ni", "Ni", "Ni", "Ni", "Ni", "Ni", "Ni", "Ni", "Ni", "La", "La", "Ni", "Ni", "La", "La", "Ni", "Ni", "Ni", "Ni", "La", "La", "Ni", "Ni", "Ni", "Ni", "Ni", "Ni"], "cartesian_positions_angstrom": [[-6.54, 4.086, -14.877], [-2.19, 4.855, -14.855], [-4.078, 3.264, -14.828], [-1.676, 2.409, -14.749], [-5.094, -3.464, -14.809], [-7.032, -5.055, -14.706], [-6.338, 0.78, -14.632], [-1.583, -0.497, -14.088], [-1.466, 7.125, -14.074], [-4.449, -1.341, -13.969], [-4.2, 6.128, -13.627], [-7.547, -2.315, -13.44], [-8.307, 2.937, -13.398], [-3.417, 1.262, -13.161], [-7.321, 5.191, -12.866], [-2.579, 3.529, -12.782], [-5.451, 3.018, -12.54], [-4.695, -2.774, -12.163], [-8.161, 1.042, -12.085], [-4.724, -0.237, -12.018], [-2.531, 8.4, -11.84], [-7.54, -5.508, -11.169], [-2.552, 0.007, -10.961], [-2.752, 2.412, -10.849], [-6.704, 0.003, -10.687], [-4.313, 7.713, -10.8], [-6.517, -2.368, -10.513], [-1.937, 5.441, -10.439], [-4.526, 1.193, -10.268], [-4.46, -1.464, -10.077], [-5.858, 5.32, -9.918], [-8.652, 1.593, -9.764], [-6.536, 2.294, -9.954], [-3.723, 0.042, -8.444], [-1.968, 3.135, -8.415], [-7.524, 0.027, -8.425], [-9.505, 3.253, -8.341], [-3.821, 6.714, -8.226], [-5.888, -3.192, -8.262], [-5.819, 3.232, -7.868], [-5.643, 0.965, -7.388], [-3.866, -2.167, -7.504], [-7.845, -2.19, -7.501], [-1.828, 7.731, -7.494], [-3.787, 4.383, -7.485], [-1.82, 0.986, -7.483], [-7.764, 4.493, -7.406], [-7.693, -2.221, -5.104], [-1.923, 7.773, -5.104], [-5.77, 1.11, -5.104], [-7.693, 4.442, -5.104], [-1.923, 1.11, -5.104], [-3.846, 4.442, -5.104], [-3.846, -2.221, -5.104], [-5.77, -1.11, -4.318], [-7.693, 2.221, -4.318], [-3.846, 2.221, -4.318], [-5.77, 5.552, -4.318], [-7.693, -4.442, -4.318], [-1.923, 5.552, -4.318], [-1.923, -1.11, -4.318], [-5.77, -1.11, -1.963], [-7.693, 2.221, -1.963], [-3.846, 2.221, -1.963], [-5.77, 5.552, -1.963], [-7.693, -4.442, -1.963], [-1.923, 5.552, -1.963], [-1.923, -1.11, -1.963], [-3.846, 0.0, -1.178], [-5.77, 3.331, -1.178], [-1.923, 3.331, -1.178], [-3.846, 6.662, -1.178], [-5.77, -3.331, -1.178], [-7.693, 0.0, -1.178], [-1.923, 9.993, -1.178], [-3.846, 0.0, 1.178], [-5.77, 3.331, 1.178], [-1.923, 3.331, 1.178], [-3.846, 6.662, 1.178], [-5.77, -3.331, 1.178], [-7.693, 0.0, 1.178], [-1.923, 9.993, 1.178], [-1.923, 1.11, 1.963], [-3.846, 4.442, 1.963], [-7.693, -2.221, 1.963], [-1.923, 7.773, 1.963], [-3.846, -2.221, 1.963], [-5.77, 1.11, 1.963], [-7.693, 4.442, 1.963], [-1.923, 1.11, 4.318], [-3.846, 4.442, 4.318], [-7.693, -2.221, 4.318], [-1.923, 7.773, 4.318], [-3.846, -2.221, 4.318], [-5.77, 1.11, 4.318], [-7.693, 4.442, 4.318], [-7.693, -4.442, 5.104], [-1.923, 5.552, 5.104], [-5.77, -1.11, 5.104], [-7.693, 2.221, 5.104], [-1.923, -1.11, 5.104], [-3.846, 2.221, 5.104], [-5.77, 5.552, 5.104], [-1.921, 5.515, 7.437], [-5.807, 5.521, 7.444], [-7.804, -4.518, 7.477], [-7.677, 2.242, 7.406], [-1.936, -1.073, 7.46], [-5.682, -1.097, 7.477], [-3.842, 2.28, 7.509], [-7.64, 0.001, 8.124], [-5.873, -3.374, 8.146], [-3.862, 6.668, 8.174], [-5.803, 3.334, 8.322], [-1.879, 9.853, 8.419], [-1.95, 3.358, 8.446], [-3.754, 0.128, 8.46], [-4.005, -2.387, 10.149], [-7.332, 0.824, 10.278], [-8.762, 2.546, 10.548], [-1.274, -0.427, 10.76], [-7.481, -4.191, 10.654], [-2.378, 5.759, 10.651], [-6.43, 3.127, 10.646], [-3.184, 0.528, 10.743], [-5.481, 1.07, 11.488], [-3.664, 2.501, 11.618], [-6.374, -1.139, 11.806], [-6.344, 5.106, 11.869], [-2.366, -1.766, 12.318], [-7.97, 0.47, 12.391], [-8.317, 3.712, 12.574], [-2.042, 8.537, 12.622], [-4.137, -0.268, 12.79], [-3.012, 4.116, 13.044], [-4.746, -2.485, 13.042], [-4.664, 6.047, 13.093], [-8.416, -1.906, 13.129], [-5.892, -4.34, 13.512], [-2.336, 6.465, 13.618], [-1.368, 1.555, 13.792], [-5.773, 3.096, 13.896], [-8.874, 2.124, 14.649], [-4.039, 0.657, 14.81], [-6.771, -0.021, 14.872], [-6.971, -2.985, 14.883], [-2.271, -1.591, 15.065], [-6.205, 5.974, 15.107], [-3.922, 5.224, 15.148], [-1.551, 4.41, 15.188], [-8.26, 4.361, 15.246], [-3.358, 2.851, 15.464], [-7.427, 2.453, 16.573], [-2.614, 0.854, 16.672], [-5.116, 1.691, 16.666], [-0.328, -0.017, 16.566], [-5.586, 4.102, 16.596], [-0.762, 2.433, 16.485], [-1.921, 6.733, 16.712], [-4.895, -1.659, 16.806], [-7.7, -1.994, 17.206], [-4.806, 6.33, 17.248], [-3.009, 3.745, 18.032], [-5.93, -4.644, 17.897], [-6.864, 0.352, 17.904], [-2.073, -1.309, 17.935], [-6.069, 2.753, 18.634], [-1.205, 1.087, 18.609], [-4.092, 0.626, 19.05], [-8.904, 2.286, 19.029], [-8.124, -3.371, 19.24], [-5.321, 4.98, 19.264], [-6.263, -1.748, 19.253], [-3.384, 6.592, 19.272], [-8.653, -0.911, 19.263], [-3.847, -2.579, 19.271], [-7.463, -5.305, 20.611], [-4.599, 3.038, 20.63], [-7.032, 3.871, 20.623], [-2.201, 2.208, 20.607], [-5.567, -3.681, 20.606], [-2.699, 4.684, 20.675], [-1.956, -1.014, 20.864], [-6.793, 0.659, 20.852], [-1.925, 6.916, 21.298], [-4.815, -1.444, 21.285], [-4.97, 5.909, 21.967], [-7.824, -2.44, 21.917], [-8.805, 2.617, 22.034], [-3.992, 0.938, 21.947], [-6.056, -5.028, 22.646], [-3.169, 3.253, 22.626], [-6.133, 2.869, 23.146], [-1.159, 1.172, 23.118], [-2.402, 5.524, 23.232], [-5.251, -2.81, 23.296], [-8.199, 0.551, 23.33], [-3.387, -1.188, 23.337], [-2.835, 8.026, 23.388], [-5.747, -0.361, 23.319]]}}, {"contact_face": "(01-12)", "contact_strains_percent": [1.5, 0.4], "area_angstrom2": 89.7, "formula": "La23Ni65Si102", "electron_barrier_eV": 0.43, "hole_barrier_eV": 0.69, "interface_energy_J_per_m2": -0.8, "rough_electron_barriers_at_the_semiconductors_upper_and_lower_faces_from_the_field_in_its_middle_eV": [0.37, 0.5], "depth_of_the_deepest_atom_whose_bonding_differs_from_the_bulks_angstrom": 4.0, "k_mesh": [4, 4, 1], "largest_force_eV_per_angstrom": 0.084, "relaxation_settled": true, "thickest_mixed_layer_angstrom": 4.0, "contact_atoms": 88, "contact_atoms_over_3.6_angstrom_from_the_semiconductors": 44, "structure_from_the_learned_potential": {"lattice_angstrom": [[-1.923, 9.993, 0.0], [-7.693, -6.662, 0.0], [1.013, 2.767, 37.27]], "species": ["Ni", "Ni", "Ni", "Ni", "Ni", "Ni", "La", "Ni", "Ni", "La", "Ni", "La", "Ni", "La", "Ni", "Si", "Ni", "Si", "Ni", "Si", "Ni", "La", "Si", "La", "Si", "Ni", "Si", "Si", "Ni", "Ni", "Si", "Ni", "Ni", "Si", "Si", "Si", "Si", "Si", "Si", "Si", "Si", "Si", "Si", "Si", "Si", "Si", "Si", "Si", "Si", "Si", "Si", "Si", "Si", "Si", "Si", "Si", "Si", "Si", "Si", "Si", "Si", "Si", "Si", "Si", "Si", "Si", "Si", "Si", "Si", "Si", "Si", "Si", "Si", "Si", "Si", "Si", "Si", "Si", "Si", "Si", "Si", "Si", "Si", "Si", "Si", "Si", "Si", "Si", "Si", "Si", "Si", "Si", "Si", "Si", "Si", "Si", "Si", "Si", "Si", "Si", "Si", "Si", "Si", "Si", "Si", "Si", "Si", "Si", "Si", "Si", "Si", "Si", "Si", "Si", "Si", "Si", "Si", "Ni", "Ni", "Ni", "Ni", "La", "Si", "Si", "Si", "Si", "La", "Ni", "Si", "Si", "Si", "Ni", "La", "Si", "Ni", "Ni", "Si", "Ni", "Ni", "La", "La", "Ni", "Si", "Ni", "Ni", "Ni", "Ni", "Ni", "La", "La", "Ni", "Ni", "La", "La", "Ni", "Ni", "Ni", "Ni", "La", "La", "Ni", "Ni", "Ni", "Ni", "Ni", "Ni", "Ni", "Ni", "Ni", "Ni", "Ni", "Ni", "La", "La", "Ni", "Ni", "La", "La", "Ni", "Ni", "Ni", "Ni", "La", "La", "Ni", "Ni", "Ni", "Ni", "Ni", "Ni"], "cartesian_positions_angstrom": [[-5.473, -0.614, -14.756], [-7.779, 0.177, -14.647], [-7.205, -2.342, -14.665], [-6.613, -4.767, -14.502], [-8.018, 2.68, -14.448], [-6.219, 4.452, -14.548], [-2.013, 2.406, -14.166], [-3.846, 4.668, -14.254], [-3.174, -0.252, -13.851], [-3.025, 7.361, -13.646], [-1.538, 5.007, -13.544], [-5.548, 1.639, -13.156], [-0.066, 0.372, -13.053], [-4.817, -2.6, -13.038], [-7.245, -0.944, -12.593], [-5.18, 4.773, -12.517], [-7.454, 4.328, -12.454], [-1.941, 0.091, -11.987], [-3.128, 3.94, -12.031], [-1.511, 5.684, -11.409], [-3.998, -0.202, -10.757], [-8.546, 2.185, -10.801], [-3.376, 1.974, -10.802], [-7.863, -3.812, -10.748], [-6.196, -0.735, -10.674], [-4.38, 6.014, -10.617], [-2.431, -1.804, -10.578], [-6.668, 5.28, -10.545], [-5.128, 3.564, -10.507], [-4.687, -2.504, -10.004], [-2.918, 4.402, -9.899], [-1.831, 0.356, -9.699], [-5.654, 1.256, -9.636], [-3.861, -0.026, -8.441], [-7.522, 0.066, -8.443], [-3.864, 6.662, -8.388], [-5.793, 3.334, -8.37], [-5.77, -3.378, -8.246], [-0.09, 0.042, -8.248], [-1.95, 3.493, -7.997], [-1.888, 7.757, -7.559], [-7.726, 4.397, -7.483], [-3.842, -2.204, -7.484], [-2.005, 1.197, -7.477], [-7.623, -2.114, -7.478], [-3.98, 4.513, -7.38], [-5.703, 1.131, -7.393], [-7.693, -2.221, -5.104], [-1.923, 7.773, -5.104], [-5.77, 1.11, -5.104], [-7.693, 4.442, -5.104], [-1.923, 1.11, -5.104], [-3.846, 4.442, -5.104], [-3.846, -2.221, -5.104], [-5.77, -1.11, -4.318], [-7.693, 2.221, -4.318], [-3.846, 2.221, -4.318], [-5.77, 5.552, -4.318], [-7.693, -4.442, -4.318], [-1.923, 5.552, -4.318], [-1.923, -1.11, -4.318], [-5.77, -1.11, -1.963], [-7.693, 2.221, -1.963], [-3.846, 2.221, -1.963], [-5.77, 5.552, -1.963], [-7.693, -4.442, -1.963], [-1.923, 5.552, -1.963], [-1.923, -1.11, -1.963], [-3.846, 0.0, -1.178], [-5.77, 3.331, -1.178], [-1.923, 3.331, -1.178], [-3.846, 6.662, -1.178], [-5.77, -3.331, -1.178], [-7.693, 0.0, -1.178], [-1.923, 9.993, -1.178], [-3.846, 0.0, 1.178], [-5.77, 3.331, 1.178], [-1.923, 3.331, 1.178], [-3.846, 6.662, 1.178], [-5.77, -3.331, 1.178], [-7.693, 0.0, 1.178], [-1.923, 9.993, 1.178], [-1.923, 1.11, 1.963], [-3.846, 4.442, 1.963], [-7.693, -2.221, 1.963], [-1.923, 7.773, 1.963], [-3.846, -2.221, 1.963], [-5.77, 1.11, 1.963], [-7.693, 4.442, 1.963], [-1.923, 1.11, 4.318], [-3.846, 4.442, 4.318], [-7.693, -2.221, 4.318], [-1.923, 7.773, 4.318], [-3.846, -2.221, 4.318], [-5.77, 1.11, 4.318], [-7.693, 4.442, 4.318], [-7.693, -4.442, 5.104], [-1.923, 5.552, 5.104], [-5.77, -1.11, 5.104], [-7.693, 2.221, 5.104], [-1.923, -1.11, 5.104], [-3.846, 2.221, 5.104], [-5.77, 5.552, 5.104], [-1.922, 5.725, 7.385], [-1.914, -1.218, 7.443], [-3.731, 2.224, 7.42], [-7.653, 2.237, 7.47], [-5.868, -1.028, 7.495], [-5.739, 5.551, 7.473], [-7.618, -4.405, 7.568], [-1.871, 3.452, 8.159], [-0.044, -0.053, 8.184], [-3.807, 0.005, 8.192], [-5.64, 3.3, 8.232], [-5.644, -3.247, 8.374], [-7.84, 0.122, 8.495], [-3.949, 6.56, 8.622], [-2.17, 5.424, 9.587], [-2.663, -1.45, 9.662], [-3.148, 1.221, 10.08], [-4.693, 4.803, 10.375], [-7.749, 4.183, 10.273], [-4.041, -3.197, 10.436], [-2.744, 3.473, 10.4], [-2.36, 8.904, 10.42], [-5.059, 2.461, 10.475], [-5.658, -0.673, 10.578], [-8.486, 0.541, 10.73], [-0.984, 1.631, 10.894], [-8.612, -1.791, 11.469], [-2.565, -0.379, 11.642], [-6.393, 1.819, 12.174], [-3.396, 6.697, 12.239], [-5.591, 3.889, 12.536], [-6.161, 6.013, 12.599], [-0.523, 0.145, 12.525], [-8.578, 1.706, 12.727], [-4.177, -1.565, 12.882], [-7.677, -0.445, 12.988], [-2.976, 2.347, 13.134], [-6.72, -3.443, 13.236], [-7.756, 3.751, 13.262], [-5.473, 0.262, 13.516], [-7.147, 1.429, 14.634], [-1.769, 9.064, 14.682], [-1.123, 4.216, 14.549], [-1.525, 6.672, 14.699], [-0.463, 1.488, 14.659], [-2.737, -0.572, 14.826], [-4.03, 4.882, 14.998], [-3.92, -3.064, 15.158], [-4.8, 1.698, 15.285], [-6.225, -1.02, 16.13], [-7.222, 4.12, 15.952], [-3.35, 7.45, 16.076], [-2.433, 2.431, 15.929], [-8.612, 1.277, 16.684], [-7.681, -3.713, 16.566], [-1.716, 5.181, 17.194], [-0.774, 0.205, 17.225], [-5.319, -3.368, 17.268], [-6.312, 1.687, 17.194], [-4.924, 5.846, 17.308], [-3.907, 0.818, 17.319], [-3.479, -1.695, 17.35], [-4.432, 3.299, 17.232], [-6.671, -4.845, 18.639], [-7.579, 0.113, 18.658], [-8.081, 2.675, 18.644], [-7.124, -2.393, 18.689], [-6.248, 4.299, 18.638], [-5.237, -0.709, 18.748], [-2.099, 2.519, 18.955], [-3.123, 7.504, 18.962], [-2.941, -0.216, 19.358], [-3.932, 4.694, 19.294], [-5.307, 1.881, 19.912], [-4.369, -3.131, 20.034], [-0.47, 0.274, 20.126], [-1.402, 5.18, 20.084], [-7.641, 4.096, 20.674], [-6.654, -1.048, 20.699], [-8.46, 1.32, 21.021], [-7.473, -3.87, 21.328], [-4.323, -0.523, 21.351], [-5.315, 4.436, 21.334], [-1.982, -1.252, 21.356], [-2.956, 3.664, 21.379], [-2.466, 1.129, 21.445], [-3.482, 6.051, 21.264]]}, "structure_relaxed_in_r2scan": {"lattice_angstrom": [[-1.923, 9.993, 0.0], [-7.693, -6.662, 0.0], [1.005, 2.76, 37.302]], "species": ["Ni", "Ni", "Ni", "Ni", "Ni", "Ni", "La", "Ni", "Ni", "La", "Ni", "La", "Ni", "La", "Ni", "Si", "Ni", "Si", "Ni", "Si", "Ni", "La", "Si", "La", "Si", "Ni", "Si", "Si", "Ni", "Ni", "Si", "Ni", "Ni", "Si", "Si", "Si", "Si", "Si", "Si", "Si", "Si", "Si", "Si", "Si", "Si", "Si", "Si", "Si", "Si", "Si", "Si", "Si", "Si", "Si", "Si", "Si", "Si", "Si", "Si", "Si", "Si", "Si", "Si", "Si", "Si", "Si", "Si", "Si", "Si", "Si", "Si", "Si", "Si", "Si", "Si", "Si", "Si", "Si", "Si", "Si", "Si", "Si", "Si", "Si", "Si", "Si", "Si", "Si", "Si", "Si", "Si", "Si", "Si", "Si", "Si", "Si", "Si", "Si", "Si", "Si", "Si", "Si", "Si", "Si", "Si", "Si", "Si", "Si", "Si", "Si", "Si", "Si", "Si", "Si", "Si", "Si", "Si", "Ni", "Ni", "Ni", "Ni", "La", "Si", "Si", "Si", "Si", "La", "Ni", "Si", "Si", "Si", "Ni", "La", "Si", "Ni", "Ni", "Si", "Ni", "Ni", "La", "La", "Ni", "Si", "Ni", "Ni", "Ni", "Ni", "Ni", "La", "La", "Ni", "Ni", "La", "La", "Ni", "Ni", "Ni", "Ni", "La", "La", "Ni", "Ni", "Ni", "Ni", "Ni", "Ni", "Ni", "Ni", "Ni", "Ni", "Ni", "Ni", "La", "La", "Ni", "Ni", "La", "La", "Ni", "Ni", "Ni", "Ni", "La", "La", "Ni", "Ni", "Ni", "Ni", "Ni", "Ni"], "cartesian_positions_angstrom": [[-5.505, -0.65, -14.772], [-7.8, 0.181, -14.633], [-7.248, -2.383, -14.68], [-6.642, -4.777, -14.52], [-8.06, 2.662, -14.472], [-6.23, 4.391, -14.549], [-2.015, 2.403, -14.195], [-3.866, 4.68, -14.265], [-3.272, -0.228, -13.823], [-3.106, 7.384, -13.693], [-1.555, 5.038, -13.571], [-5.62, 1.624, -13.148], [-0.025, 0.356, -13.002], [-4.826, -2.646, -13.06], [-7.259, -1.009, -12.587], [-5.174, 4.756, -12.514], [-7.444, 4.339, -12.466], [-1.949, 0.102, -12.016], [-3.124, 3.924, -12.048], [-1.567, 5.713, -11.441], [-3.984, -0.231, -10.795], [-8.599, 2.116, -10.799], [-3.333, 1.95, -10.829], [-7.862, -3.859, -10.766], [-6.156, -0.801, -10.722], [-4.365, 6.007, -10.623], [-2.389, -1.807, -10.58], [-6.623, 5.238, -10.584], [-5.088, 3.503, -10.507], [-4.697, -2.551, -10.04], [-2.912, 4.373, -9.921], [-1.869, 0.356, -9.7], [-5.704, 1.162, -9.649], [-3.861, -0.005, -8.456], [-7.526, 0.082, -8.439], [-3.854, 6.689, -8.382], [-5.777, 3.335, -8.36], [-5.755, -3.346, -8.228], [-0.08, 0.067, -8.28], [-1.947, 3.51, -7.996], [-1.879, 7.775, -7.552], [-7.715, 4.413, -7.49], [-3.832, -2.179, -7.487], [-1.984, 1.212, -7.481], [-7.617, -2.081, -7.472], [-3.981, 4.541, -7.378], [-5.692, 1.169, -7.394], [-7.693, -2.221, -5.104], [-1.923, 7.773, -5.104], [-5.77, 1.11, -5.104], [-7.693, 4.442, -5.104], [-1.923, 1.11, -5.104], [-3.846, 4.442, -5.104], [-3.846, -2.221, -5.104], [-5.77, -1.11, -4.318], [-7.693, 2.221, -4.318], [-3.846, 2.221, -4.318], [-5.77, 5.552, -4.318], [-7.693, -4.442, -4.318], [-1.923, 5.552, -4.318], [-1.923, -1.11, -4.318], [-5.77, -1.11, -1.963], [-7.693, 2.221, -1.963], [-3.846, 2.221, -1.963], [-5.77, 5.552, -1.963], [-7.693, -4.442, -1.963], [-1.923, 5.552, -1.963], [-1.923, -1.11, -1.963], [-3.846, 0.0, -1.178], [-5.77, 3.331, -1.178], [-1.923, 3.331, -1.178], [-3.846, 6.662, -1.178], [-5.77, -3.331, -1.178], [-7.693, 0.0, -1.178], [-1.923, 9.993, -1.178], [-3.846, 0.0, 1.178], [-5.77, 3.331, 1.178], [-1.923, 3.331, 1.178], [-3.846, 6.662, 1.178], [-5.77, -3.331, 1.178], [-7.693, 0.0, 1.178], [-1.923, 9.993, 1.178], [-1.923, 1.11, 1.963], [-3.846, 4.442, 1.963], [-7.693, -2.221, 1.963], [-1.923, 7.773, 1.963], [-3.846, -2.221, 1.963], [-5.77, 1.11, 1.963], [-7.693, 4.442, 1.963], [-1.923, 1.11, 4.318], [-3.846, 4.442, 4.318], [-7.693, -2.221, 4.318], [-1.923, 7.773, 4.318], [-3.846, -2.221, 4.318], [-5.77, 1.11, 4.318], [-7.693, 4.442, 4.318], [-7.693, -4.442, 5.104], [-1.923, 5.552, 5.104], [-5.77, -1.11, 5.104], [-7.693, 2.221, 5.104], [-1.923, -1.11, 5.104], [-3.846, 2.221, 5.104], [-5.77, 5.552, 5.104], [-1.904, 5.725, 7.373], [-1.877, -1.239, 7.452], [-3.731, 2.23, 7.409], [-7.648, 2.241, 7.467], [-5.841, -1.016, 7.495], [-5.724, 5.55, 7.46], [-7.616, -4.378, 7.562], [-1.869, 3.454, 8.166], [-0.038, -0.023, 8.19], [-3.762, 0.011, 8.18], [-5.636, 3.301, 8.226], [-5.618, -3.246, 8.374], [-7.823, 0.128, 8.466], [-3.958, 6.524, 8.654], [-2.133, 5.404, 9.544], [-2.649, -1.49, 9.643], [-3.121, 1.242, 10.061], [-4.697, 4.802, 10.397], [-7.735, 4.18, 10.314], [-4.062, -3.189, 10.478], [-2.71, 3.494, 10.449], [-2.349, 8.913, 10.422], [-5.057, 2.473, 10.468], [-5.622, -0.63, 10.553], [-8.441, 0.558, 10.702], [-0.989, 1.616, 10.906], [-8.484, -1.78, 11.322], [-2.528, -0.381, 11.615], [-6.376, 1.828, 12.18], [-3.368, 6.666, 12.186], [-5.549, 3.915, 12.534], [-6.201, 6.031, 12.658], [-0.512, 0.138, 12.548], [-8.566, 1.731, 12.683], [-4.149, -1.552, 12.824], [-7.746, -0.466, 12.985], [-3.056, 2.271, 13.131], [-6.748, -3.397, 13.264], [-7.725, 3.779, 13.261], [-5.492, 0.239, 13.496], [-7.148, 1.402, 14.629], [-1.761, 9.055, 14.676], [-1.098, 4.161, 14.638], [-1.524, 6.666, 14.706], [-0.486, 1.481, 14.693], [-2.738, -0.571, 14.819], [-4.031, 4.903, 15.007], [-3.9, -3.044, 15.189], [-4.809, 1.672, 15.317], [-6.231, -1.014, 16.14], [-7.217, 4.118, 15.943], [-3.36, 7.462, 16.088], [-2.447, 2.413, 15.96], [-8.609, 1.272, 16.683], [-7.682, -3.723, 16.601], [-1.721, 5.175, 17.197], [-0.772, 0.206, 17.241], [-5.325, -3.356, 17.27], [-6.322, 1.672, 17.212], [-4.939, 5.844, 17.34], [-3.9, 0.817, 17.341], [-3.48, -1.682, 17.372], [-4.444, 3.294, 17.244], [-6.663, -4.85, 18.658], [-7.586, 0.089, 18.656], [-8.099, 2.666, 18.648], [-7.127, -2.401, 18.701], [-6.254, 4.272, 18.634], [-5.243, -0.703, 18.759], [-2.101, 2.528, 18.973], [-3.14, 7.493, 18.956], [-2.945, -0.21, 19.392], [-3.933, 4.686, 19.311], [-5.32, 1.879, 19.921], [-4.38, -3.132, 20.047], [-0.49, 0.266, 20.146], [-1.411, 5.16, 20.1], [-7.652, 4.076, 20.688], [-6.677, -1.07, 20.708], [-8.485, 1.307, 21.016], [-7.491, -3.888, 21.329], [-4.348, -0.511, 21.39], [-5.331, 4.439, 21.356], [-2.021, -1.257, 21.386], [-2.997, 3.659, 21.42], [-2.486, 1.119, 21.487], [-3.488, 6.027, 21.294]]}}], "notes_on_the_results": {"notes": ["the chemical potentials given are in the middle of the range that the two crystals allow; the search could add or remove atoms at those, as if from a reservoir, and the interface energy includes what that gained; had the two crystals been their only source, with pure elements left over, the same cells would give about −0.9 J/m², or less if those elements reacted in turn", "in all of its cells the two crystals have mixed, so the interface isn't abrupt: the barrier there is that of the mixed layer found, and not of the contact's own crystal and face, and the interface energy includes the heat of that reaction, as far as this thin cell and short search let it go"]}, "run_times": ["structure search with the learned potential PET-MAD, 4 runs (190 to 216 atoms): 1,205 to 1,457 s each on 16 vCPUs (AMD EPYC).", "r²SCAN relaxation in our DFT code, 4 runs (190 to 216 atoms): 230 to 350 s each on 16 vCPUs (AMD EPYC, Intel Xeon).", "r²SCAN single point in our DFT code (197 atoms): 954 s on 60 vCPUs (AMD EPYC).", "r²SCAN single point in our DFT code, 3 runs (190 to 216 atoms): 203 to 674 s each on 60 vCPUs (AMD EPYC, Intel Xeon)."]}